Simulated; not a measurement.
{"formula": "CaCu2ZnSi", "space_group": "Imm2", "property": "plasma frequency and Fermi velocity", "method": {"name": "r²SCAN", "program": "The DFT code and BoltzTraP2 26.3.1", "known_error": "In our tests on 28 metals, its plasma frequencies missed the measured ones by 13% in the median and were mostly too high, most of all in the magnets Fe and FeSn, at 1.7 and 2.6 times the measured."}, "notes": ["BoltzTraP2 interpolated the bands from 408 irreducible k-points. The sums over the Fermi surface are at 300 K, without spin–orbit coupling. The plasma frequency is Drude's, unscreened. All electrons are taken to have one mean free path λ, which isn't calculated. Correlations that make electrons heavier are left out."], "values": {"plasma_frequency_eV": 5.61, "rms_fermi_velocity_1e5_m_per_s": 7.38, "resistivity_times_mean_free_path_1e-16_ohm_m2": 12.5, "lowest_plasma_frequency_eV": 4.69, "highest_plasma_frequency_eV": 6.65, "resistivity_times_mean_free_path_along_best_axis_1e-16_ohm_m2": 9.64, "resistivity_times_mean_free_path_along_worst_axis_1e-16_ohm_m2": 16.8}, "structure": {"cell": {"a": 4.123, "b": 4.133, "c": 9.839}, "sites": [["Ca", "2a", 0, 0, 0], ["Cu", "2a", 0, 0, 0.388], ["Cu", "2b", 0, 0.5, 0.2407], ["Zn", "2b", 0, 0.5, 0.7518], ["Si", "2a", 0, 0, 0.6218]], "relaxed_in": "r²SCAN", "starting_structure": "a calculated one from the Alexandria database"}, "ground_state": {"method": "r²SCAN", "program": "dft", "energy_above_hull_meV_per_atom": 71, "magnetic_order": "none"}, "notes_on_the_results": {"notes": ["The plasma frequency is 6.65 eV along c, 5.32 along a and 4.69 along b, with a root mean square of 5.61. On their own k-mesh, these sums have 0.37 states per eV and atom at the Fermi level.", "The resistivity times λ is 9.64 × 10⁻¹⁶ Ω m² along c, 13.1 along a and 16.8 along b, with a harmonic mean of 12.5."]}, "run_times": {"this_property": ["r²SCAN single point with band energies, 3 runs (5 atoms, 512 k-points): from 19 s (bands at 152 k-points) to 36 s (bands at 408 k-points) on 4 vCPUs (AMD EPYC), summing to 84 s.", "BoltzTraP2, band interpolation and Boltzmann transport, 2 runs (5 atoms, 4 bands): 8 s (152 irreducible k-points) and 10 s (408 irreducible k-points) on 4 vCPUs (Intel Xeon).", "Together these used 6.8 vCPU-minutes."]}}